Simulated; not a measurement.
{"property": "XPS core-level shifts at a defect", "host": "rutile TiO₂", "formula": "TiO2", "space_group": "P4_2/mnm", "defect": "a vacancy of O next to an interstitial H", "symbol": "v_O–H_i(+1)", "charge": 1, "series": ["Core-level shifts of the host's atoms around an interstitial guest next to a vacancy of O in rutile TiO₂"], "method": "Every value is calculated by DFT, and not measured, in the plane-wave PAW program VASP 6.6.1. The cell has 144 sites, on a lattice from r²SCAN in our DFT code, with one mean-value k-point, a cutoff of 410 eV and the PAW files H, O and Ti_sv. The start is the lowest state of this charge in an earlier search of many sites, shapes and spins, in r²SCAN and HSE06. Its relaxation is in the meta-GGA r²SCAN, as a closed shell. That state's bonds, charges and core levels are used to choose at most three atoms, within 5.5 Å of the defect. On that structure, r²SCAN, the screened hybrid HSE06 and the GGA PBEsol give each one's binding energy as the difference of two total energies (ΔSCF), without and with a whole core hole. Its electron leaves the cell, the valence electrons relax, and the atoms and the other core electrons are held. The hole has no spin, and there is no spin–orbit coupling. Such an energy holds a constant of the PAW file, so only its shift is given, from a reference in the same supercell. Our own code aligns each cell with the perfect one by its far atoms' core levels, and takes out the potential of a charged defect's images, as Kumagai and Oba's point charges (Phys. Rev. B 89, 195205) in the crystal's calculated static permittivity. Bader charges are from critic2, with the smooth valence density summed in the whole density's basins, so they can differ from all-electron ones. The warm-ups start from neutral atoms' density, which in a charged cell draws a harmless warning from VASP's mixer (BRMIX).", "definitions": "A positive shift is to a higher binding energy. It's that between two peaks of one sample, with one Fermi level, in the limit of few defects. A defect that moves the Fermi level also moves all the peaks together, which isn't counted. A charged defect's own potential is counted, with no screening by free carriers or by a nearby defect of the other sign. The initial-state part is from the Kohn–Sham core level in the ground state, and the screening part is the rest, which is negative where the electrons screen the hole better than at the reference. The final state is the one that an SCF with a closed shell reached, and there are no satellites, widths or intensities. Few atoms lie beside a dilute defect, so a shift doesn't show that its peak could be seen. A small v is a vacancy.", "lab_check": "This method missed its lab check, whose mark was a mean miss of 25%. On 36 shifts of a host's atom with one or two known bonds changed, r²SCAN's mean miss was 0.63 eV, or 56% of the measured shifts' mean size (59% in HSE06 and 52% in PBEsol). Of the 34 that were measured at 0.3 eV or more, it gave 33 the right sign and 1 almost no shift, but it gave the smaller shift of Si–H in silicon the wrong sign. All are lines of O, C, Si, Ge or As, so no metal's line was checked, and none was measured at a lone defect in a bulk crystal. They are of the same bond at a surface, at an interface or in a film, where its strain, screening and charge differ. Our shift was too large in 13 of the 14 where our defect was charged (mostly O–H), and too small in 15 of the 22 where it was neutral. On 6 shifts between two forms of a guest, mostly in heavily doped or implanted samples, r²SCAN's mean miss was 2.55 eV (89%), with every sign right. Most of that miss is from two shifts in SiO₂ between forms of opposite charge, which it made about 2.5 times too large.", "known_error": "In our tests in r²SCAN, a cell about twice as large moved 35 shifts at 16 charged defects by a mean 0.02 eV (1.5% of their mean size) and at most 0.08, and 12 shifts at 6 neutral ones by a mean 0.04 eV (6%) and at most 0.15, at a deep defect in silicon. A cutoff of 600 eV with harder PAW files for the light elements moved 20 shifts by a mean 0.01 eV (0.7%). Like atoms' core levels in the perfect cells differ by up to 0.04 eV, and mostly by under 0.01, so a shift of under 0.1 eV means little. Searching 61 defects again, with three times the random moves, found a lower state at 7 of their 183 stable charges (4%).", "notes": ["The H fills the vacancy, so this is simply H on that site.", "H has no core level."], "lines": [{"line": "Ti 2p", "atom": "Ti4", "which": "the Ti whose bonds the defect changes most, or one of several such, which is on or near a site of its own, 2.1 Å from the nearest part of the defect", "neighbours_in_r²SCAN": "5 O at 1.87 to 1.94 Å and 1 H at 2.11 Å", "Bader_charge_in_r²SCAN_e": 2.28, "against": "the line of Ti in the perfect crystal", "shift_eV": {"r²SCAN": -0.21, "HSE06": -0.25, "PBEsol": -0.22}, "agreement_between_methods": "The three methods agree on the sign. They span 0.04 eV, or 18% of their mean size.", "parts_in_r²SCAN_eV": {"initial_state": -0.2, "screening": -0.01}, "alignment_and_images_included_in_r²SCAN_eV": -0.05, "reference_sites_in_r²SCAN": [{"neighbours": "6 O at 1.95 to 1.98 Å", "Bader_charge_e": 2.34}]}, {"line": "O 1s", "atom": "O19", "which": "of the O at and around the defect, the one with the largest initial-state shift, which is on or near a site of its own, 3.9 Å from the nearest part of the defect", "neighbours_in_r²SCAN": "3 Ti at 1.84 to 2.01 Å", "Bader_charge_in_r²SCAN_e": -1.14, "against": "the line of O in the perfect crystal", "shift_eV": {"r²SCAN": 0.22, "HSE06": 0.24, "PBEsol": 0.2}, "agreement_between_methods": "The three methods agree on the sign. They span 0.04 eV, or 18% of their mean size.", "parts_in_r²SCAN_eV": {"initial_state": 0.19, "screening": 0.03}, "alignment_and_images_included_in_r²SCAN_eV": -0.05, "reference_sites_in_r²SCAN": [{"neighbours": "3 Ti at 1.95 to 1.98 Å", "Bader_charge_e": -1.17}]}], "structure_in_r²SCAN": {"shape": "One H lies on a 3-fold site of O, with 3 Ti at 2.06 to 2.11 Å.", "largest_force_eV_per_Å": 0.02, "triplet_above_the_closed_shell_at_this_structure_and_k_point_eV": 2.39, "nearest_and_most_shifted_atoms": {"columns": "atom, x, y and z (Å from the defect's middle), Bader charge (e), and initial-state shift (eV; O 1s and Ti 2p) from its own site in the perfect crystal, or for one of the defect's own atoms from its reference", "rows": ["H1 -0.006 -0.006 0.000 -0.59 –", "Ti2 -0.966 -0.962 -1.557 +2.29 -0.15", "Ti3 -0.963 -0.967 1.557 +2.29 -0.16", "Ti4 1.486 1.485 0.001 +2.28 -0.20", "O5 -1.756 -1.756 0.000 -1.18 +0.01", "O6 0.480 2.269 -1.456 -1.17 +0.01", "O7 0.481 2.268 1.457 -1.17 +0.01", "O8 2.270 0.482 -1.456 -1.17 +0.01", "O9 2.271 0.482 1.457 -1.17 +0.01", "O10 0.508 -2.264 -1.468 -1.17 +0.01", "O11 0.509 -2.265 1.468 -1.17 +0.01", "O12 -2.265 0.506 1.468 -1.17 +0.01", "O13 -2.266 0.508 -1.468 -1.17 +0.01", "O14 -0.004 -0.005 2.947 -1.17 -0.01", "O15 -0.005 -0.005 -2.948 -1.17 -0.01", "O16 -1.805 2.813 0.000 -1.16 -0.09", "O17 2.816 -1.802 0.001 -1.17 -0.09", "O18 -1.802 -1.801 -2.964 -1.14 +0.19", "O19 -1.801 -1.802 2.964 -1.14 +0.19", "O20 2.808 2.808 0.000 -1.16 +0.18"]}, "primitive_cell_Å": ["0.0000 0.0000 2.9532", "4.5962 0.0000 0.0000", "0.0000 4.5962 0.0000"], "supercell_matrix": [[3, 0, 2], [-3, 2, 0], [-3, 0, 2]], "nearest_image_Å": 12.8}, "run_times": ["r²SCAN relaxation in VASP, with core levels and a triplet's single point (144 atoms): 972 s on 16 vCPUs (AMD EPYC).", "r²SCAN relaxation of the perfect cell in VASP, with core levels and Bader charges (144 atoms): 364 s on 16 vCPUs (AMD EPYC).", "r²SCAN single point in VASP, and its Bader charges in critic2, 2 runs (144 atoms): 256 to 303 s each on 16 vCPUs (AMD EPYC).", "r²SCAN single points without a core hole and with each, in VASP, from a semilocal warm-up, 3 runs (144 atoms): 408 to 1,175 s each on 16 vCPUs (AMD EPYC, Intel Xeon).", "HSE06 single point without a core hole, in VASP, from a semilocal warm-up, 2 runs (144 atoms): 1,657 to 1,797 s each on 16 vCPUs (AMD EPYC, Intel Xeon).", "HSE06 single point with a core hole, in VASP, from a semilocal warm-up, 4 runs (144 atoms): 2,443 to 5,457 s each on 16 vCPUs (AMD EPYC).", "PBEsol single points without a core hole and with each, in VASP, from a semilocal warm-up, 3 runs (144 atoms): 265 to 962 s each on 16 vCPUs (AMD EPYC).", "PBEsol single point without a core hole, in VASP, from a semilocal warm-up (144 atoms): 177 s on 16 vCPUs (AMD EPYC)."]}